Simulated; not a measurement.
{"series": "Core levels after adsorption of BF3 on hydroxylated amorphous oxides", "what_changes": "the oxide", "about": "These values are gathered from the members' own records, and the series may have further members that aren't given here. A pair of members is compared in the methods that have both. The methods disagree on it if two put it in opposite orders, each by more than any stated margin, and it's otherwise too close to tell if one is within that margin. Signs are counted likewise. A percentage is null where the mean size is within the margin. Agreement between methods doesn't show that they're right.", "quantities": [{"quantity": "B 1s binding energy from the clean face's vacuum level, in eV", "methods_and_checks": ["Plane-wave PAW DFT in VASP 6.6.1, as the difference of total energies with and without a core hole, corrected on a surface for the hole's periodic images. Each functional takes the same structure, which r²SCAN+rVV10 in our DFT code relaxed, mostly from a learned potential's proposal. Each element's binding energies are tied to one measured line, so the functionals' agreement on their size shows little, and it's their changes between members that test them. The runs have a frozen core, and on our test molecules r²SCAN's 2p shifts of Al, Si, P and S were on average 6 to 7% larger than all-electron PySCF's, by up to 0.6 eV, and some metals' were off by as large a share or more. A small shift whose initial- and final-state parts nearly cancel can be off by a larger one. A member with unlike atoms of an element gives the sort that its note names. Unless the quantity names an element, that atom can be of another element from one member to the next, as the one that binds comes first. Outside metals each face has its own zero, its vacuum level, so a change of binding energy between faces includes that of their potentials, and spectra wouldn't show it as it stands. Members can differ in their site and coverage, and their own records have the known errors."], "members": [{"member": "amorphous Al₂O₃ with 7.2 OH per nm²", "note": "1s of B in BF3, bonded to 3 F, and to O of the surface; its sort is unchecked against measurements", "r²SCAN": 199.69, "HSE06": 199.58, "PBEsol": 199.52}, {"member": "amorphous SiO₂ with 4.1 OH per nm²", "note": "1s of B in BF3, bonded to 3 F, and to O of the surface; its sort is unchecked against measurements", "r²SCAN": 200.7, "HSE06": 200.62, "PBEsol": 200.56}, {"member": "amorphous InGaZnO₄ with 6.9 OH per nm²", "note": "1s of B in BF3, bonded to 3 F, and to O of the surface; its own record has a doubt; its sort is unchecked against measurements", "r²SCAN": 198.8, "HSE06": 198.74, "PBEsol": 198.67}, {"member": "amorphous HfO₂ with 6.7 OH per nm²", "note": "1s of B in BF3, bonded to 3 F, and to O of the surface; its sort is unchecked against measurements", "r²SCAN": 198.63, "HSE06": 198.55, "PBEsol": 198.51}], "agreement": {"margin": 0.1, "all methods": {"on_each_member's_sign": {"agree": 4, "disagree": 0}, "on_each_pair's_order": {"agree": 6, "disagree": 0}}, "HSE06 against r²SCAN": {"on_each_member's_sign": {"agree": 4, "disagree": 0}, "on_each_pair's_order": {"agree": 6, "disagree": 0}, "mean_difference": -0.0825, "mean_absolute_difference_as_percent_of_the_mean_size": 0.0, "mean_absolute_difference_in_changes_between_members_as_percent_of_their_mean_size": 2.1}, "PBEsol against r²SCAN": {"on_each_member's_sign": {"agree": 4, "disagree": 0}, "on_each_pair's_order": {"agree": 6, "disagree": 0}, "mean_difference": -0.14, "mean_absolute_difference_as_percent_of_the_mean_size": 0.1, "mean_absolute_difference_in_changes_between_members_as_percent_of_their_mean_size": 2.3}}}, {"quantity": "shift from free BF3's B bonded to 3 F, in eV", "methods_and_checks": ["Plane-wave PAW DFT in VASP 6.6.1, as the difference of total energies with and without a core hole, corrected on a surface for the hole's periodic images. Each functional takes the same structure, which r²SCAN+rVV10 in our DFT code relaxed, mostly from a learned potential's proposal. Each element's binding energies are tied to one measured line, so the functionals' agreement on their size shows little, and it's their changes between members that test them. The runs have a frozen core, and on our test molecules r²SCAN's 2p shifts of Al, Si, P and S were on average 6 to 7% larger than all-electron PySCF's, by up to 0.6 eV, and some metals' were off by as large a share or more. A small shift whose initial- and final-state parts nearly cancel can be off by a larger one. A member with unlike atoms of an element gives the sort that its note names. Unless the quantity names an element, that atom can be of another element from one member to the next, as the one that binds comes first. Outside metals each face has its own zero, its vacuum level, so a change of binding energy between faces includes that of their potentials, and spectra wouldn't show it as it stands. Members can differ in their site and coverage, and their own records have the known errors."], "members": [{"member": "amorphous Al₂O₃ with 7.2 OH per nm²", "note": "1s of B in BF3, bonded to 3 F, and to O of the surface; counted from free BF3's B bonded to 3 F; its sort is unchecked against measurements", "r²SCAN": -3.22, "HSE06": -3.28, "PBEsol": -3.22}, {"member": "amorphous SiO₂ with 4.1 OH per nm²", "note": "1s of B in BF3, bonded to 3 F, and to O of the surface; counted from free BF3's B bonded to 3 F; its sort is unchecked against measurements", "r²SCAN": -2.21, "HSE06": -2.24, "PBEsol": -2.19}, {"member": "amorphous InGaZnO₄ with 6.9 OH per nm²", "note": "1s of B in BF3, bonded to 3 F, and to O of the surface; counted from free BF3's B bonded to 3 F; its own record has a doubt; its sort is unchecked against measurements", "r²SCAN": -4.11, "HSE06": -4.11, "PBEsol": -4.07}, {"member": "amorphous HfO₂ with 6.7 OH per nm²", "note": "1s of B in BF3, bonded to 3 F, and to O of the surface; counted from free BF3's B bonded to 3 F; its sort is unchecked against measurements", "r²SCAN": -4.28, "HSE06": -4.31, "PBEsol": -4.23}], "agreement": {"margin": 0.1, "all methods": {"on_each_member's_sign": {"agree": 4, "disagree": 0}, "on_each_pair's_order": {"agree": 6, "disagree": 0}}, "HSE06 against r²SCAN": {"on_each_member's_sign": {"agree": 4, "disagree": 0}, "on_each_pair's_order": {"agree": 6, "disagree": 0}, "mean_difference": -0.03, "mean_absolute_difference_as_percent_of_the_mean_size": 0.9, "mean_absolute_difference_in_changes_between_members_as_percent_of_their_mean_size": 2.5}, "PBEsol against r²SCAN": {"on_each_member's_sign": {"agree": 4, "disagree": 0}, "on_each_pair's_order": {"agree": 6, "disagree": 0}, "mean_difference": 0.0275, "mean_absolute_difference_as_percent_of_the_mean_size": 0.8, "mean_absolute_difference_in_changes_between_members_as_percent_of_their_mean_size": 2.4}}}, {"quantity": "F 1s binding energy from the clean face's vacuum level, in eV", "methods_and_checks": ["Plane-wave PAW DFT in VASP 6.6.1, as the difference of total energies with and without a core hole, corrected on a surface for the hole's periodic images. Each functional takes the same structure, which r²SCAN+rVV10 in our DFT code relaxed, mostly from a learned potential's proposal. Each element's binding energies are tied to one measured line, so the functionals' agreement on their size shows little, and it's their changes between members that test them. The runs have a frozen core, and on our test molecules r²SCAN's 2p shifts of Al, Si, P and S were on average 6 to 7% larger than all-electron PySCF's, by up to 0.6 eV, and some metals' were off by as large a share or more. A small shift whose initial- and final-state parts nearly cancel can be off by a larger one. A member with unlike atoms of an element gives the sort that its note names. Unless the quantity names an element, that atom can be of another element from one member to the next, as the one that binds comes first. Outside metals each face has its own zero, its vacuum level, so a change of binding energy between faces includes that of their potentials, and spectra wouldn't show it as it stands. Members can differ in their site and coverage, and their own records have the known errors."], "members": [{"member": "amorphous Al₂O₃ with 7.2 OH per nm²", "note": "1s of F in BF3, bonded to B; its sort is unchecked against measurements", "r²SCAN": 691.34, "HSE06": 691.29, "PBEsol": 691.28}, {"member": "amorphous SiO₂ with 4.1 OH per nm²", "note": "1s of F in BF3, bonded to B; the mean of 2 at 692.26 and 1 at 692.41 in r²SCAN; its sort is unchecked against measurements", "r²SCAN": 692.31, "HSE06": 692.27, "PBEsol": 692.26}, {"member": "amorphous InGaZnO₄ with 6.9 OH per nm²", "note": "1s of F in BF3, bonded to B, and to Ga of the surface; its own record has a doubt; its sort is unchecked against measurements", "r²SCAN": 691.0, "HSE06": 690.97, "PBEsol": 690.91}, {"member": "amorphous HfO₂ with 6.7 OH per nm²", "note": "1s of F in BF3, bonded to B, and to Hf of the surface; its sort is unchecked against measurements", "r²SCAN": 690.71, "HSE06": 690.68, "PBEsol": 690.65}], "agreement": {"margin": 0.1, "all methods": {"on_each_member's_sign": {"agree": 4, "disagree": 0}, "on_each_pair's_order": {"agree": 6, "disagree": 0}}, "HSE06 against r²SCAN": {"on_each_member's_sign": {"agree": 4, "disagree": 0}, "on_each_pair's_order": {"agree": 6, "disagree": 0}, "mean_difference": -0.0375, "mean_absolute_difference_as_percent_of_the_mean_size": 0.0, "mean_absolute_difference_in_changes_between_members_as_percent_of_their_mean_size": 1.4}, "PBEsol against r²SCAN": {"on_each_member's_sign": {"agree": 4, "disagree": 0}, "on_each_pair's_order": {"agree": 6, "disagree": 0}, "mean_difference": -0.065, "mean_absolute_difference_as_percent_of_the_mean_size": 0.0, "mean_absolute_difference_in_changes_between_members_as_percent_of_their_mean_size": 2.3}}}, {"quantity": "shift from free BF3's F bonded to B, in eV", "methods_and_checks": ["Plane-wave PAW DFT in VASP 6.6.1, as the difference of total energies with and without a core hole, corrected on a surface for the hole's periodic images. Each functional takes the same structure, which r²SCAN+rVV10 in our DFT code relaxed, mostly from a learned potential's proposal. Each element's binding energies are tied to one measured line, so the functionals' agreement on their size shows little, and it's their changes between members that test them. The runs have a frozen core, and on our test molecules r²SCAN's 2p shifts of Al, Si, P and S were on average 6 to 7% larger than all-electron PySCF's, by up to 0.6 eV, and some metals' were off by as large a share or more. A small shift whose initial- and final-state parts nearly cancel can be off by a larger one. A member with unlike atoms of an element gives the sort that its note names. Unless the quantity names an element, that atom can be of another element from one member to the next, as the one that binds comes first. Outside metals each face has its own zero, its vacuum level, so a change of binding energy between faces includes that of their potentials, and spectra wouldn't show it as it stands. Members can differ in their site and coverage, and their own records have the known errors."], "members": [{"member": "amorphous Al₂O₃ with 7.2 OH per nm²", "note": "1s of F in BF3, bonded to B; counted from free BF3's F bonded to B; its sort is unchecked against measurements", "r²SCAN": -3.46, "HSE06": -3.52, "PBEsol": -3.51}, {"member": "amorphous SiO₂ with 4.1 OH per nm²", "note": "1s of F in BF3, bonded to B; the mean of 2 at -2.55 and 1 at -2.40 in r²SCAN; counted from free BF3's F bonded to B; its sort is unchecked against measurements", "r²SCAN": -2.5, "HSE06": -2.54, "PBEsol": -2.53}, {"member": "amorphous InGaZnO₄ with 6.9 OH per nm²", "note": "1s of F in BF3, bonded to B, and to Ga of the surface; counted from free BF3's F bonded to B; its own record has a doubt; its sort is unchecked against measurements", "r²SCAN": -3.81, "HSE06": -3.84, "PBEsol": -3.88}, {"member": "amorphous HfO₂ with 6.7 OH per nm²", "note": "1s of F in BF3, bonded to B, and to Hf of the surface; counted from free BF3's F bonded to B; its sort is unchecked against measurements", "r²SCAN": -4.1, "HSE06": -4.14, "PBEsol": -4.14}], "agreement": {"margin": 0.1, "all methods": {"on_each_member's_sign": {"agree": 4, "disagree": 0}, "on_each_pair's_order": {"agree": 6, "disagree": 0}}, "HSE06 against r²SCAN": {"on_each_member's_sign": {"agree": 4, "disagree": 0}, "on_each_pair's_order": {"agree": 6, "disagree": 0}, "mean_difference": -0.0425, "mean_absolute_difference_as_percent_of_the_mean_size": 1.2, "mean_absolute_difference_in_changes_between_members_as_percent_of_their_mean_size": 1.7}, "PBEsol against r²SCAN": {"on_each_member's_sign": {"agree": 4, "disagree": 0}, "on_each_pair's_order": {"agree": 6, "disagree": 0}, "mean_difference": -0.0475, "mean_absolute_difference_as_percent_of_the_mean_size": 1.4, "mean_absolute_difference_in_changes_between_members_as_percent_of_their_mean_size": 2.5}}}, {"quantity": "shift from the substrate's own line, of a surface atom that the species has changed, in eV", "methods_and_checks": ["Plane-wave PAW DFT in VASP 6.6.1, as the difference of total energies with and without a core hole, corrected on a surface for the hole's periodic images. Each functional takes the same structure, which r²SCAN+rVV10 in our DFT code relaxed, mostly from a learned potential's proposal. Each element's binding energies are tied to one measured line, so the functionals' agreement on their size shows little, and it's their changes between members that test them. The runs have a frozen core, and on our test molecules r²SCAN's 2p shifts of Al, Si, P and S were on average 6 to 7% larger than all-electron PySCF's, by up to 0.6 eV, and some metals' were off by as large a share or more. A small shift whose initial- and final-state parts nearly cancel can be off by a larger one. A member with unlike atoms of an element gives the sort that its note names. Unless the quantity names an element, that atom can be of another element from one member to the next, as the one that binds comes first. Outside metals each face has its own zero, its vacuum level, so a change of binding energy between faces includes that of their potentials, and spectra wouldn't show it as it stands. Members can differ in their site and coverage, and their own records have the known errors."], "members": [{"member": "amorphous Al₂O₃ with 7.2 OH per nm²", "note": "1s of surface O bonded to H and Al, and to B of the species; its sort is unchecked against measurements", "r²SCAN": 3.01, "HSE06": 3.03, "PBEsol": 2.9}, {"member": "amorphous SiO₂ with 4.1 OH per nm²", "note": "1s of surface O bonded to H and Si, and to B of the species; its sort is unchecked against measurements", "r²SCAN": 1.61, "HSE06": 1.67, "PBEsol": 1.6}, {"member": "amorphous InGaZnO₄ with 6.9 OH per nm²", "note": "1s of surface O bonded to Zn and Ga, and to B of the species; its own record has a doubt; its sort is unchecked against measurements", "r²SCAN": 1.54, "HSE06": 1.55, "PBEsol": 1.51}, {"member": "amorphous HfO₂ with 6.7 OH per nm²", "note": "4f7/2 of surface Hf bonded to 6 O, and to F of the species; its sort is unchecked against measurements", "r²SCAN": 0.41, "HSE06": 0.44, "PBEsol": 0.39}], "agreement": {"margin": 0.1, "all methods": {"on_each_member's_sign": {"agree": 4, "disagree": 0}, "on_each_pair's_order": {"agree": 5, "disagree": 0, "too_close_to_tell": 1}}, "HSE06 against r²SCAN": {"on_each_member's_sign": {"agree": 4, "disagree": 0}, "on_each_pair's_order": {"agree": 5, "disagree": 0, "too_close_to_tell": 1}, "mean_difference": 0.03, "mean_absolute_difference_as_percent_of_the_mean_size": 1.8, "mean_absolute_difference_in_changes_between_members_as_percent_of_their_mean_size": 2.0}, "PBEsol against r²SCAN": {"on_each_member's_sign": {"agree": 4, "disagree": 0}, "on_each_pair's_order": {"agree": 5, "disagree": 0, "too_close_to_tell": 1}, "mean_difference": -0.0425, "mean_absolute_difference_as_percent_of_the_mean_size": 2.6, "mean_absolute_difference_in_changes_between_members_as_percent_of_their_mean_size": 3.9}}}]}